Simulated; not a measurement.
{"formula": "NaCuNpBr6", "space_group": "P-31c", "property": "relaxed structure and formation energy", "method": {"name": "r²SCAN+U+rVV10 (U = 3 eV on Cu)", "program": "dft", "known_error": "On oxides, oxysalts and halides of mono- and divalent Cu in our tests, each left out of the fit of its elements' energies, it missed measured formation enthalpies by 0.02 eV per atom on average."}, "notes": ["A learned potential took the relaxation's first steps, and DFT finished it. No distortion of lower symmetry was looked for, except any that an order of spins or orbitals brings, so the crystal may be unstable against one.", "The hull is built from a list of measured and predicted phases of these elements, in the same method. Most of those were relaxed by a learned potential and then loosely by DFT, which in a few left the potential's cell as it was.", "The energies of the metals with a U, and of O₂, F₂ and Cl₂, each have a shift that is fitted to measured formation enthalpies.", "Our list of phases has no other structure of this formula, so none was compared.", "A partly filled 5f shell has several states in r²SCAN, and a calculation can end in one that is up to 0.1 eV per atom above the lowest, with another gap and another ranking of the magnetic orders.", "The moments on neptunium are the spins alone, without the orbital moment, which opposes the spin and is usually as large or larger. The real moments on neptunium, and their order, may be quite different, or they may vanish.", "Neptunium has no stable isotope, so this crystal is radioactive.", "r²SCAN+U+rVV10 can choose the wrong magnetic order, or give one to a crystal that really has none."], "caution": "Some of these results are doubtful; see the notes after them.", "values": {"formation_energy_eV_per_atom": -1.4, "energy_above_hull_meV_per_atom": 22, "band_gap_eV": 0.94, "gap_is_direct": true, "least_direct_gap_eV": 0.94, "density_g_per_cm3": 5.07, "volume_Å3_per_atom": 29.2, "magnetic_order": "ferromagnetic", "kind_of_order_is_decided_in_this_method": false, "net_moment_μB_per_formula_unit": 3.0, "dimensions_of_bonding": 3, "is_polar": false, "nearest_neighbours_Å": {"Cu–Br": 2.68, "Np–Br": 2.77, "Na–Br": 2.92}, "neighbours": {"Na": "6 Br at 2.92 Å [NaBr₆ octahedron]", "Cu": "6 Br at 2.68 Å [CuBr₆ octahedron]", "Np": "6 Br at 2.77 Å [NpBr₆ octahedron, angles 86 to 93°]", "Br": "1 Cu at 2.68 Å, 1 Np at 2.77 Å and 1 Na at 2.92 Å"}, "shortest_distances_of_other_pairs_Å": {"Cu–Np": 3.94}, "lowest_mixture_of_other_formulas": [{"formula": "Na2NpBr6", "space_group": "P-3m1", "share_of_atoms": 0.5, "formation_energy_eV_per_atom": -1.706, "structure_is_by_analogy": true}, {"formula": "Cu2NpBr6", "space_group": "P2_1/c", "share_of_atoms": 0.5, "formation_energy_eV_per_atom": -1.137, "structure_is_from": "Alexandria"}], "energy_above_that_mixture_meV_per_atom": 22}, "structure": {"cell": {"a": 6.817, "c": 13.062}, "sites": [["Na", "2b", 0, 0, 0], ["Cu", "2c", "1/3", "2/3", 0.25], ["Np", "2d", "2/3", "1/3", 0.25], ["Br", "12i", 0.0098, 0.3546, 0.1288]], "relaxed_in": "r²SCAN+U+rVV10 (U = 3 eV on Cu)", "before_relaxation": {"source": "a calculated one from the Alexandria database", "space_group": "P-31c", "cell": {"a": 6.938, "c": 13.58}, "sites": [["Na", "2b", 0, 0, 0], ["Cu", "2c", "1/3", "2/3", 0.25], ["Np", "2d", "2/3", "1/3", 0.25], ["Br", "12i", 0.0112, 0.3595, 0.1331]]}}, "notes_on_the_results": {"notes": ["The lowest orders that were compared lie within 1 meV per magnetic atom of each other, so in this method the crystal would order only below about 10 K, if at all, unless other pairs of spins couple more strongly.", "Through its 6 Br, Na shares corners with 6 Cu and 6 Np. Through its 6 Br, Cu shares edges with 3 Np, and corners with 6 Na. Through its 6 Br, Np shares edges with 3 Cu, and corners with 6 Na.", "The formation energy is relative to bcc Na, Cu's fitted energy, α-Np and solid Br₂.", "The magnetic order is undecided, since the lowest states are too close to rank with confidence.", "The gap depends on the order: in r²SCAN+U+rVV10 and on the same k-points, another state, with opposed spins and no net moment, has a gap that is 0.07 eV wider.", "Occupations of the d shells' natural orbitals, out of 1 for each spin, with U = 3 eV on Cu: Cu, 1.00 × 2, 0.99 × 3 in both spins.", "The band gap is direct, at Γ. Both edges of the gap belong to the majority spin. r²SCAN puts the filled 5f levels of neptunium too high and the empty ones too low, so the real gap may be much wider than r²SCAN's, as it was by 1.5 to 2 eV in our tests of three dioxides.", "Its bands and formation energy have no values with spin–orbit coupling, since the further runs for that didn't find the crystal's gap again, even without the coupling. In r²SCAN+U+rVV10 their gaps are 0.94 eV with it and none without it, on their own k-mesh."]}, "run_times": {"relaxation_and_ground_state": ["The learned potential PET-OMat, first guess at the structure, which DFT may not use (18 atoms): 8 s on 4 vCPUs (Intel Xeon).", "r²SCAN+U+rVV10 single point, 4 runs (18 atoms, 32 k-points): from 29 s (spin-polarised, light settings) to 72 s (spin-polarised) on 4 vCPUs (AMD EPYC), summing to 3.4 min.", "r²SCAN+U+rVV10 single point, 11 runs (spin-polarised): from 50 s (18 atoms, 75 k-points) to 3.3 min (18 atoms, 256 k-points) on 16 vCPUs, summing to 21 min.", "r²SCAN+U+rVV10 relaxation, 2 runs (18 atoms, spin-polarised): 2.9 min (75 k-points, 7 steps) and 5.7 min (256 k-points, 4 steps) on 16 vCPUs.", "r²SCAN+U+rVV10 single point with band energies, 3 runs (18 atoms, spin-polarised): from 49 s (256 k-points, bands at 35 k-points) to 79 s (256 k-points, bands at 15 k-points) on 16 vCPUs, summing to 3.0 min.", "r²SCAN+U+rVV10+SOC single point with band energies (18 atoms, 32 k-points, bands at 12 k-points): 3.4 min on 16 vCPUs (Intel Xeon).", "Together these used 9.8 vCPU-hours."]}}